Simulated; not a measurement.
{"formula": "Na3Ag5Cl8", "space_group": "R-3m", "property": "relaxed structure and formation energy", "method": {"name": "r²SCAN", "program": "dft", "known_error": "On oxides and halides in our tests, it missed measured formation enthalpies by 0.07 eV per atom and volumes by 1% on average. Its competing phases and elements may have used any of our builds. Put on one zero, their energies agreed within 0.13 meV per atom in nine of ten, but about one magnetic run in fifty ended in another state."}, "notes": ["A learned potential took the relaxation's first steps, and DFT finished it. No distortion of lower symmetry was looked for, except any that an order of spins or orbitals brings, so the crystal may be unstable against one.", "The hull is built from a list of measured and predicted phases of these elements, in the same method. Most of those were relaxed by a learned potential and then loosely by DFT, which in a few left the potential's cell as it was.", "In our tests the cohesive energies of 22 transition metals missed by 0.4 eV per atom on average, and a compound carries its elements' errors in proportion.", "A label such as Ag1 counts that element's sites, in the structure's order.", "The formation energy is relative to bcc Na, fcc Ag and Cl₂ molecules.", "Our list of phases has no other structure of this formula, so none was compared.", "r²SCAN puts Cu's and Ag's filled d levels too high, so such a compound's gap is typically 1 to 2 eV too narrow, and can close."], "structure": {"cell": {"a": 7.906, "c": 19.162}, "sites": [["Na", "9d", 0.5, 0, 0.5], ["Ag", "3a", 0, 0, 0], ["Ag", "3b", 0, 0, 0.5], ["Ag", "9e", 0.5, 0, 0], ["Cl", "6c", 0, 0, 0.2503], ["Cl", "18h", 0.1662, 0.8338, 0.5839]], "relaxed_in": "r²SCAN", "before_relaxation": {"source": "a calculated one from the Alexandria database", "space_group": "R-3m", "cell": {"a": 8.012, "c": 19.313}, "sites": [["Na", "9d", 0.5, 0, 0.5], ["Ag", "3a", 0, 0, 0], ["Ag", "3b", 0, 0, 0.5], ["Ag", "9e", 0.5, 0, 0], ["Cl", "6c", 0, 0, 0.2506], ["Cl", "18h", 0.1659, 0.8341, 0.5842]]}}, "values": {"formation_energy_eV_per_atom": -1.182, "energy_above_hull_meV_per_atom": 6, "cohesive_energy_eV_per_atom": 2.93, "band_gap_eV": 2.09, "gap_is_direct": true, "least_direct_gap_eV": 2.09, "density_g_per_cm3": 4.28, "volume_Å3_per_atom": 21.61, "magnetic_order": "none", "dimensions_of_bonding": 3, "is_polar": false, "nearest_neighbours_Å": {"Ag–Cl": 2.78, "Na–Cl": 2.79}, "neighbours": {"Na": "6 Cl at 2.79 Å [NaCl₆ octahedron]", "Ag1": "6 Cl at 2.78 Å [AgCl₆ octahedron]", "Ag2": "6 Cl at 2.79 Å [AgCl₆ octahedron]", "Ag3": "6 Cl at 2.78 Å [AgCl₆ octahedron]", "Cl1": "3 Ag at 2.78 Å and 3 Na at 2.79 Å", "Cl2": "4 Ag (3 at 2.78 and 1 at 2.79 Å) and 2 Na at 2.79 Å"}, "shortest_distances_of_other_pairs_Å": {"Na–Ag": 3.93, "Ag–Ag": 3.93, "Na–Na": 3.95}, "lowest_mixture_of_other_formulas": [{"formula": "AgCl", "space_group": "Fm-3m", "share_of_atoms": 0.625, "formation_energy_eV_per_atom": -0.642, "structure_is_from": "the Materials Project"}, {"formula": "NaCl", "space_group": "Fm-3m", "share_of_atoms": 0.375, "formation_energy_eV_per_atom": -2.098, "structure_is_from": "the Materials Project"}], "energy_above_that_mixture_meV_per_atom": 6}, "notes_on_the_results": {"notes": ["Through its 6 Cl, Na shares edges with 4 Na and 8 Ag, and corners with 6 Ag. Through their 6 Cl, Ag1 and Ag2 each share edges with 6 Na and 6 Ag, and corners with 6 Ag (Ag–Cl–Ag 179°). Through its 6 Cl, Ag3 shares edges with 4 Na and 8 Ag, and corners with 6 Na.", "The relaxed crystal is itself among the listed phases, one from Alexandria.", "No moments survive from a start with parallel spins.", "The band gap is direct, at Γ."]}, "run_times": {"relaxation_and_ground_state": ["The learned potential PET-MAD, first guess at the structure, which DFT may not use (16 atoms): 10 s on 4 vCPUs (AMD EPYC).", "r²SCAN single point, 2 runs (16 atoms): 11 s (3×3×3 k-mesh, spin-polarised) and 22 s (5×5×5 k-mesh) on 4 vCPUs (Intel Xeon).", "r²SCAN relaxation (16 atoms, 3×3×3 k-mesh, 4 steps): 9 s on 4 vCPUs (Intel Xeon).", "r²SCAN single point with band energies (16 atoms, 3×3×3 k-mesh, bands at 39 k-points): 4 s on 16 vCPUs (AMD EPYC).", "r²SCAN single point with band energies, 3 runs (16 atoms, 3×3×3 k-mesh): from 11 s (bands at 4 k-points) to 16 s (bands at 15 k-points) on 4 vCPUs (Intel Xeon), summing to 41 s.", "Together these used 7.3 vCPU-minutes."]}}